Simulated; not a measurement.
{"what": "The passage of one Pb atom through monolayer 1T-HfS₂ with no defect.", "series": ["Metals through monolayer 1T-HfS₂ with no defect (the metal changes)", "Pb through openings in monolayer 1T-HfS₂ (the opening changes)", "Pb through sheets with no defect (the sheet changes)"], "method": "Plane-wave PAW DFT in our DFT code, with a smooth cutoff about 330 eV, Gaussian smearing of 0.01 eV, a dipole correction and a search for lower electronic states at each minimum and top. Structures, and every value that names no other method, are from r²SCAN+rVV10 on Γ alone, at its own lattice constant. The values of HSE06+rVV10, rev-vdW-DF2, RPBE are single points at those structures, and not their own minima or saddles. HSE06's rVV10 has our DFT code's own fitted damping. RPBE has no dispersion. Each value under energies includes the change that r²SCAN+rVV10 gave on a Γ-centred 3×3 k-mesh. The periodic cell is neutral, with one guest, and the sheet free-standing, with no substrate, metal film or field. Energies are static, with no zero-point or thermal terms, and with collinear spin and no spin–orbit coupling.", "search": "The learned potential PET-MAD-S 1.6 proposed the structures: it dropped the atom on up to ten spots of each face (or of one, where they're alike) and put it at 16 random places in the sheet, all within 2.4 Å of the cell's middle, and relaxed 4 ways through, of which 1 had its minima relaxed in DFT. The minima and tops given here were then relaxed in r²SCAN+rVV10, with every atom free and the cell fixed, the tops by a climbing elastic band. The atom was also dropped on any of the usual sites that those lacked in r²SCAN+rVV10 itself. The path is the lowest over all those hops, which may be joined through copies by symmetry. Hops that looked far lower than the highest weren't climbed. No path was tried on which the atom stays behind in place of one of the sheet's, so a lower route may exist. The landings and the path were chosen on the coarser k-mesh. In choosing the deepest minimum, one more within 0.15 eV of the lowest was also compared on the finer one.", "lab_check": "The barriers are unchecked, as we found no measured one for a metal's passage through a known opening. Against related measurements, mostly on supported sheets or bulk crystals, r²SCAN+rVV10 missed two of our marks. Taking a top under the free atom's energy plus 0.3 eV as passable, it gave 4 of 5 reported outcomes (3 of them inferred with DFT's help), but not the only one that was blocked, Au at bilayer silica. For K on graphene it gave a binding 46% (0.46 eV) stronger, and a height just over 7% lower, than those on graphite, against marks of 25% and 7%. It met our marks on 6 bond lengths in graphene's holes (1.2% off on average; 4 are EXAFS fits of N-doped carbon powders) and on adatoms' sites and magnetism (5 of 6 right, but not Co's site).", "known_errors": "The search can miss a lower path or minimum. A second one, with other random starts and twice the effort, moved 5 of 58 random cases' barriers by over 0.1 eV: one down by 0.4 eV (53%), and four up by 8 to 14%. Another learned potential led DFT to a barrier over 0.1 eV lower in 2 of 27 (by 4 to 5%), and to such a deeper minimum in 1 of 28 (by 7% of its binding). Cells about twice as large moved 10 barriers by 0.05 eV on average (1.5% of their mean, but 45% of the smallest), and their binding energies by up to 7%, though the cases that depend most on the k-mesh weren't among them. In 4 cases VASP, on the same structures, differed by up to 0.02 eV in the barrier (at most 8%) and up to 0.13 eV in the binding energy (29% of that one).", "definitions": "A minimum counts if the guest has pulled none of the sheet's atoms from its place, or else only where no other was found. A landing is the lowest such one that an atom dropped from that side relaxed into, which can lie within the sheet, or at which the proposed paths stopped at over 1.9 Å from the middle on that side, if the way from there has the same top. A barrier is the path's top over that landing, so it leaves out the energy to get away again afterwards. The binding energy is the free atom's and the empty sheet's, less that of the deepest minimum that counts, which needn't lie on the path. A height is over the sheet's middle plane, as that lies about the atom. The solid metal is fcc Pb.", "doubts": ["Some of these results are doubtful; see the notes after them."], "empty_sheet": {"cell": "Hf16S32", "unstrained_lattice_constant_A": 3.633, "faces_are_alike": true, "widest_straight_channel_radius_to_the_nuclei_A": 1.21, "cell_moment_muB": {"r²SCAN+rVV10": 0.0, "HSE06+rVV10": 0.0, "rev-vdW-DF2": 0.0, "RPBE": 0.0}, "highest_filled_and_lowest_empty_level_from_the_upper_vacuum_eV": {"r²SCAN+rVV10": [-6.69, -5.09], "HSE06+rVV10": [-7.04, -4.94]}}, "free_atom_moment_muB": {"r²SCAN+rVV10": 2.0, "HSE06+rVV10": 2.0, "rev-vdW-DF2": 2.0, "RPBE": 2.0}, "outcome": "In r²SCAN+rVV10 the cell's moment is 2 μB at the upper landing and 0 at the top, so the barrier assumes that the spin changes freely on the way.", "energies": {"barrier_from_above_eV": {"r²SCAN+rVV10": 5.01, "HSE06+rVV10": 4.82, "rev-vdW-DF2": 4.73, "RPBE": 4.81}, "binding_energy_eV": {"r²SCAN+rVV10": 1.84, "HSE06+rVV10": 1.81, "rev-vdW-DF2": 2.17, "RPBE": 1.51}, "top_over_the_free_atom_eV": {"r²SCAN+rVV10": 3.17, "HSE06+rVV10": 3.01, "rev-vdW-DF2": 2.55, "RPBE": 3.3}, "deepest_minimum_over_the_solid_metal_eV": {"r²SCAN+rVV10": 1.26}, "top_over_the_solid_metal_eV": {"r²SCAN+rVV10": 6.27}}, "agreement": {"barrier_from_above": "The 4 functionals span 0.28 eV (6% of r²SCAN+rVV10's value), and agree on the sign.", "binding_energy": "The 4 functionals span 0.66 eV (36% of r²SCAN+rVV10's value), and agree on the sign.", "top_over_the_free_atom": "The 4 functionals span 0.75 eV (24% of r²SCAN+rVV10's value), and agree on the sign."}, "rates": {"about": "log₁₀ of the passages a second of an atom at the upper landing, by Arrhenius's law with an assumed, and not calculated, attempt frequency of 10¹³ per second. It leaves out getting away on the far side, and the atom's leaving by easier ways.", "at_100_C": {"r²SCAN+rVV10": -54.7, "HSE06+rVV10": -52.1, "rev-vdW-DF2": -50.9, "RPBE": -52.0, "spread_in_decades": 3.8}, "at_400_C": {"r²SCAN+rVV10": -24.5, "HSE06+rVV10": -23.1, "rev-vdW-DF2": -22.4, "RPBE": -23.0, "spread_in_decades": 2.1}}, "landing_from_above": {"height_A": 3.35, "nearest_neighbours_A": {"S": [2.69, 2.69, 2.7], "Hf": [3.49]}, "guest_hirshfeld_moment_muB": 0.06, "guest_bader_charge_e": 1.08, "largest_move_of_a_sheet_atom_A": 0.34, "cell_moment_muB": {"r²SCAN+rVV10": 2.0, "HSE06+rVV10": 2.0, "rev-vdW-DF2": 2.0, "RPBE": 2.0}, "about_the_moments": "On the finer k-mesh r²SCAN+rVV10 gives the cell 0.0 μB, so these moments, and the splitting of any levels, come partly from the coarser one.", "highest_filled_and_lowest_empty_level_from_the_upper_vacuum_eV": {"r²SCAN+rVV10": [-4.42, -4.32], "HSE06+rVV10": [-4.43, -4.16]}}, "top_of_the_path": {"height_A": -1.22, "nearest_neighbours_A": {"S": [2.6], "Hf": [2.81, 2.81, 3.28]}, "guest_hirshfeld_moment_muB": 0.0, "guest_bader_charge_e": 0.35, "sheet_bonds_opened": ["Hf–S from 2.54 to 3.77 Å", "Hf–S from 2.54 to 4.18 Å", "Hf–S from 2.54 to 5.01 Å"], "largest_move_of_a_sheet_atom_A": 1.62, "cell_moment_muB": {"r²SCAN+rVV10": 0.0, "HSE06+rVV10": 0.0, "rev-vdW-DF2": 0.0, "RPBE": 0.0}, "highest_filled_and_lowest_empty_level_from_the_upper_vacuum_eV": {"r²SCAN+rVV10": [-5.57, -5.0], "HSE06+rVV10": [-5.75, -4.86]}, "energy_of_bending_the_sheet_alone_eV": 4.65}, "path": {"about": "From above to below, in r²SCAN+rVV10, without the finer mesh. Energies count from the landing from above, and the images' include the smearing's entropy.", "steps": [{"minimum_eV": 0.0, "height_A": 3.35, "nearest_neighbours_A": {"S": [2.69, 2.69, 2.7], "Hf": [3.49]}}, {"hop": "climbed", "top_eV": 4.74, "images_height_A": [3.35, 3.16, 2.34, 1.21, -0.25, -1.22, -2.62, -3.2, -3.35], "images_eV": [0.0, 1.17, 2.94, 4.53, 4.53, 4.74, 2.5, 0.85, 0.0], "images_cell_moment_muB": [2.0, 2.0, 0.0, 0.0, 0.0, 0.0, 0.0, 2.0, 2.0]}, {"minimum_eV": 0.0, "height_A": -3.35, "nearest_neighbours_A": {"S": [2.69, 2.69, 2.7], "Hf": [3.49]}}]}, "structures": {"about": "Cartesian positions in Å, from r²SCAN+rVV10, of the guest and of 24 of the sheet's atoms about its way.", "cell": [[14.533, 0.0, 0.0], [-7.267, 12.586, 0.0], [0.0, 0.0, 17.0]], "empty": ["Hf -0.91 1.57 0.00", "S 0.91 0.52 1.44", "S -0.91 -0.52 -1.44", "S -0.91 3.67 1.44", "S -2.72 2.62 -1.44", "Hf 2.73 -4.72 0.00", "Hf 0.91 -1.57 0.00", "S 2.73 -2.62 1.44", "S 0.91 -3.67 -1.44", "Hf 2.72 1.57 0.00", "S 4.54 0.53 1.44", "S 2.73 -0.52 -1.44", "Hf 0.91 4.72 0.00", "S 2.72 3.67 1.44", "S 0.91 2.62 -1.44", "Hf 4.54 -1.57 0.00", "S 4.54 -3.67 -1.44", "S 6.36 -0.52 -1.44", "S 4.54 2.62 -1.44", "S -2.73 0.53 1.44", "Hf -0.91 -4.72 0.00", "Hf -2.72 -1.57 0.00", "S -0.91 -2.62 1.44", "S -2.72 -3.67 -1.44"], "landing_from_above": ["Pb 0.91 -1.58 3.15", "Hf -0.97 1.61 -0.04", "S 0.91 0.46 1.38", "S -0.97 -0.49 -1.54", "S -0.90 3.64 1.46", "S -2.77 2.63 -1.43", "Hf 2.73 -4.80 -0.04", "Hf 0.91 -1.57 -0.34", "S 2.66 -2.59 1.38", "S 0.91 -3.74 -1.53", "Hf 2.79 1.61 -0.04", "S 4.51 0.51 1.45", "S 2.79 -0.48 -1.53", "Hf 0.91 4.72 0.01", "S 2.72 3.64 1.46", "S 0.91 2.61 -1.41", "Hf 4.61 -1.53 -0.04", "S 4.53 -3.66 -1.41", "S 6.39 -0.49 -1.43", "S 4.59 2.63 -1.43", "S -2.69 0.51 1.45", "Hf -0.91 -4.80 -0.04", "Hf -2.79 -1.53 -0.04", "S -0.85 -2.59 1.38", "S -2.72 -3.67 -1.41"], "top_of_the_path": ["Pb 1.99 0.36 -1.24", "Hf -0.84 1.85 0.63", "S 0.93 0.67 1.83", "S -1.15 -0.73 -2.10", "S -0.99 3.87 1.92", "S -2.53 2.67 -1.13", "Hf 2.72 -4.78 -0.18", "Hf 0.68 -2.12 -1.27", "S 2.45 -2.35 0.62", "S 0.84 -4.39 -1.97", "Hf 2.81 1.94 0.94", "S 4.57 0.29 1.37", "S 3.03 -1.55 -2.66", "Hf 0.94 4.95 0.50", "S 2.82 4.09 2.06", "S 0.91 2.84 -0.86", "Hf 4.51 -1.65 -0.65", "S 4.67 -3.97 -1.61", "S 6.43 -0.31 -1.57", "S 4.38 2.73 -1.02", "S -2.68 0.32 1.35", "Hf -0.97 -4.83 -0.13", "Hf -2.68 -1.57 -0.41", "S -0.69 -2.52 0.81", "S -2.83 -3.85 -1.58"]}, "notes_on_the_results": {"doubts": ["The finer k-mesh moved r²SCAN+rVV10's barrier from 4.74 to 5.01 eV, so it probably depends on the cell's size too. On that mesh the guest leaves a band partly filled, which at this coverage costs an energy that a lone atom wouldn't pay."]}, "run_times": ["relaxation with r²SCAN+rVV10 in our DFT code (3 atoms): 8 s on 8 vCPUs (AMD EPYC).", "starting structures, relaxed by the learned potential PET-MAD-S 1.6 (48 atoms): 26 s on 4 vCPUs (AMD EPYC).", "r²SCAN+rVV10 relaxations in our DFT code, with searches for lower electronic states, 7 runs (48 to 49 atoms): 41 to 331 s each on 16 vCPUs (AMD EPYC, AMD EPYC 9755).", "a search for resting places and paths, by the learned potential PET-MAD-S 1.6 (49 atoms): 447 s on 8 vCPUs (AMD EPYC).", "r²SCAN+rVV10 climbing elastic band in our DFT code, with a search for lower electronic states at its top (49 atoms): 702 s on 16 vCPUs (AMD EPYC).", "single points in our DFT code, with searches for lower electronic states, by r²SCAN+rVV10, rev-vdW-DF2, RPBE, 5 runs (1 to 49 atoms): 110 to 855 s each on 16 vCPUs (AMD EPYC, AMD EPYC 9755, Intel Xeon).", "HSE06+rVV10 single point in our DFT code, started from r²SCAN+rVV10's, with searches for lower electronic states, 2 runs (49 atoms): 23 to 64 s each on one H100.", "single points in our DFT code, with searches for lower electronic states, by r²SCAN+rVV10 (48 atoms): 39 s on 16 vCPUs (AMD EPYC).", "HSE06+rVV10 single point in our DFT code, started from r²SCAN+rVV10's, with searches for lower electronic states, 2 runs (1 to 48 atoms): 18 to 24 s each on one H200.", "r²SCAN+rVV10 relaxation of the solid metal in our DFT code (1 atoms): 10 s on 8 vCPUs (AMD EPYC)."]}